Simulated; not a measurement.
{"formula": "ZrO2", "space_group": "P4_2/nmc", "property": "point defect", "of": {"defect": "F on O's site"}, "method": {"name": "HSE06 supercell at one k-point, with the atoms relaxed from where r²SCAN left them after a search in PBEsol, and corrected for its size, with r²SCAN's changes of energy in a larger supercell of 144 atoms", "program": "VASP 6.6.1, with our DFT code for the band gap and the permittivities, and pydefect 0.10.1 for the correction", "known_error": "Twenty donors' levels were 0.13 eV from measured ones on average, but the eight deeper than 0.1 eV were 0.3 off and the worst 1.2; those tests had no larger supercell and no relaxation in the hybrid."}, "notes": ["Charges from +1 to −1 were calculated, in a supercell of 60 atoms whose images lie 9.6 Å apart. There, at one mean-value k-point, away from Γ, VASP relaxed ten defect structures with PBEsol, and then, with r²SCAN, the best at each charge that the defect held. A relaxation stops, often at its first step in the second functional, once it is predicted to gain under 4 meV more in the first or 8 meV in the second, and that gain is counted. One that runs out of steps may have up to 50 meV left. The size correction (after Kumagai and Oba) uses a static permittivity of 18 to 75 by axis.", "Only the nearest neighbours are listed, so longer bonds may be left out.", "The remaining notes are on the crystal's structure and ground state.", "The gap in r²SCAN is typically 20 to 30% too narrow, by our tests."], "caution": "Some of these results are doubtful; see the notes after them.", "structure": {"origin_choice": 2, "cell": {"a": 3.601, "c": 5.228}, "sites": [["Zr", "2a", 0.75, 0.25, 0.75], ["O", "4d", 0.25, 0.25, 0.0532]], "relaxed_in": "r²SCAN", "starting_structure": "a calculated one from the Materials Project"}, "values": {"host_band_gap_eV": 5.72, "stable_charges": null, "transition_levels": [{"charges": "+1/-1", "above_valence_band_eV": null, "below_conduction_band_eV": null}]}, "ground_state": {"method": "r²SCAN", "program": "our DFT code", "energy_above_hull_meV_per_atom": 27, "magnetic_order": "none"}, "notes_on_the_results": {"notes": ["VASP then relaxed the perfect cell and three of the defect's structures in HSE06, on the same lattice. The perfect cell's atoms hardly moved. The valence-band top is the perfect cell's highest level, moved by r²SCAN's step from its k-point to the true top. The gap of 5.72 eV is HSE06's by our DFT code on r²SCAN's structure, plus the 0.01 eV by which relaxing widened it at the cell's k-point.", "With r²SCAN, VASP also relaxed the states that are stable or nearly so in a larger supercell, of 144 atoms whose images lie 12.7 Å apart, and corrected them likewise. That changed their energies by −0.03 eV at +1, −0.02 eV at 0 and +0.06 eV at −1. HSE06 wasn't run in that cell, and its energies at those charges are given the same changes.", "As the Fermi level rises through the gap, the defect's charge seems to go from +1 to −1. (+1/−1) isn't settled: at a charge of 0, the study in r²SCAN, with self-interaction taken out, traps its electron, and the hybrid binds it less than that study does, and by under 0.6 eV if at all, starting from a structure from that study. Whatever that state's energy, the charges +1 and −1 cross 5.59 eV above the valence-band top and 0.13 eV below the conduction-band bottom, so the donor level is at least that deep. The charge of −1 may not be stable at all, since the state at a charge of 0 may lie lower.", "Counting from the valence-band top, the study from r²SCAN's energies, in HSE06's gap of 5.71 eV on r²SCAN's structure, has (+1/0) at 5.38 eV; (0/−1) unsettled at 5.69 eV. That study's energy at a charge of 0 isn't plain r²SCAN's, whose self-interaction tends to spread a carrier. The trapped electron's energy is taken from its orbital, as calculated in the same structure without that carrier.", "At a charge of +1, it has 4 Zr at 2.18 to 2.56 Å and 6 O at 2.51 to 2.65 Å, where O had 4 Zr at 2.07 to 2.40 Å and 6 O at 2.61 Å. At a charge of −1, it has 3 Zr at 2.17 to 2.39 Å and 4 O at 2.43 to 2.60 Å, where O had 4 Zr at 2.07 to 2.40 Å and 4 O at 2.61 Å, and lies 0.3 Å off the site.", "The defect's own relaxation in HSE06 gained 0.00 eV at +1 and 0.02 eV at −1. With self-interaction taken out, the study in r²SCAN traps an electron 0.32 eV from the conduction-band bottom, at a charge of 0. Methods can differ by half an eV or more on such a carrier, even on one structure.", "These further numbers aren't settled. A state at a charge of 0 isn't counted, since a carrier is bound less than in r²SCAN with its self-interaction taken out. If it is counted, then by HSE06's own states, at +1, 0 and −1, the metastable (+1/0) lies 0.06 eV below the conduction-band bottom.", "HSE06 often makes so wide a gap too narrow, by a few tenths of an eV or, in the widest, by over 2 eV, so levels may lie further from one edge or both than is given, and one just inside the true gap may be missed.", "The remaining notes are on the crystal's structure and ground state.", "The crystal lies 27 meV per atom above another structure of this formula, a measured one (COD 2300296) in space group P2_1/c."]}, "run_times": {"this_property": ["Our DFT code, r²SCAN single point (6 atoms, 150 k-points): 6 s on 4 vCPUs (Intel Xeon).", "Our DFT code, HSE06 single point with band energies (6 atoms, 72 k-points, bands at 4 k-points): 11 s on 16 vCPUs (AMD EPYC).", "Our DFT code, r²SCAN single point with band energies (6 atoms, 256 k-points, bands at 4 k-points): 9 s on 4 vCPUs (Intel Xeon).", "Our DFT code, r²SCAN DFPT Γ-point phonons, permittivity and Born charges with their ground state (6 atoms, 150 k-points, further k-points of its own for the field's response): 19 s on 4 vCPUs (AMD EPYC).", "pydefect, finite-size charge corrections, 20 runs: 2 to 3 s each on 4 vCPUs, summing to 47 s.", "Its runs, timed or not, include those on the perfect crystal, and the semilocal search for the defect's structures."]}}